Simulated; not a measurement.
{"formula": "MgWO4", "space_group": "P2/c", "property": "shifts of the vibrations at Γ with pressure", "method": {"name": "harmonic modes at Γ, from force constants by perturbation theory in r²SCAN, in cells with 2% less and more volume, with the shape and atoms relaxed", "program": "The DFT code, with our own scripts for the modes and their slopes", "known_error": "In our tests on 14 insulators without moments, half of 62 measured slopes, all under 10 cm⁻¹ per GPa, were met within 0.4, and nine in ten within 1.1."}, "notes": ["A Grüneisen parameter is −d ln ν/d ln V, and a slope is that times the frequency over the bulk modulus, both at zero pressure and 0 K.", "In our tests, two codes' Grüneisen parameters differed by up to 0.15 for lines above 170 cm⁻¹, and mostly by up to 0.4 for those from 90 to 150, and none under 90 was compared. For a line near 90 cm⁻¹ that pressure softens fast, they were −5.9 and −4.4.", "Polar modes are taken at their transverse frequencies.", "The cell's angles change too, so the axes' changes needn't add up to the volume's.", "The values leave out spin–orbit coupling.", "The remaining notes are on the crystal's structure and ground state.", "In a wide-gap oxide of Ti, V, Nb, Ta, Mo or W, the gap in r²SCAN is typically 0 to 15% below the measured edge of absorption, by our tests."], "caution": "The crystal's structure or ground state is in some doubt; see the notes after the results.", "values": {"highest_mode_slope_cm-1_per_GPa": 4.1, "highest_mode_gruneisen_parameter": 0.66, "least_gruneisen_parameter_of_modes_from_50_cm-1": -0.45, "modes": [{"frequency_cm-1": 98, "symmetry": "Bg", "allowed_in": "Raman", "gruneisen_parameter": 2.5, "slope_cm-1_per_GPa": 1.7, "kinetic_energy_and_motion": "W 90%"}, {"frequency_cm-1": 153, "symmetry": "Ag", "allowed_in": "Raman", "gruneisen_parameter": 0.6, "slope_cm-1_per_GPa": 0.6, "kinetic_energy_and_motion": "W 80%"}, {"frequency_cm-1": 277, "symmetry": "Bu", "allowed_in": "infrared", "gruneisen_parameter": -0.45, "slope_cm-1_per_GPa": -0.8, "kinetic_energy_and_motion": "O 87%"}, {"frequency_cm-1": 284, "symmetry": "Ag", "allowed_in": "Raman", "gruneisen_parameter": 2.31, "slope_cm-1_per_GPa": 4.4, "kinetic_energy_and_motion": "Mg 58%, O 31%"}, {"frequency_cm-1": 300, "symmetry": "Ag", "allowed_in": "Raman", "gruneisen_parameter": 0.8, "slope_cm-1_per_GPa": 1.6, "kinetic_energy_and_motion": "O 74%, Mg 25%"}, {"frequency_cm-1": 360, "symmetry": "Ag", "allowed_in": "Raman", "gruneisen_parameter": 1.42, "slope_cm-1_per_GPa": 3.4, "kinetic_energy_and_motion": "O 95%"}, {"frequency_cm-1": 425, "symmetry": "Ag", "allowed_in": "Raman", "gruneisen_parameter": 0.6, "slope_cm-1_per_GPa": 1.7, "kinetic_energy_and_motion": "O 96%"}, {"frequency_cm-1": 552, "symmetry": "Ag", "allowed_in": "Raman", "gruneisen_parameter": 0.97, "slope_cm-1_per_GPa": 3.6, "kinetic_energy_and_motion": "O 99%; stretches W–O"}, {"frequency_cm-1": 717, "symmetry": "Ag", "allowed_in": "Raman", "gruneisen_parameter": 0.72, "slope_cm-1_per_GPa": 3.5, "kinetic_energy_and_motion": "O 97%; stretches W–O"}, {"frequency_cm-1": 921, "symmetry": "Ag", "allowed_in": "Raman", "gruneisen_parameter": 0.66, "slope_cm-1_per_GPa": 4.1, "kinetic_energy_and_motion": "O 96%; stretches W–O"}], "other_modes_as_cm-1_and_gruneisen_parameter": [[186, 0.89], [197, 1.1], [220, 0.62], [245, 0.07], [268, 2.59], [269, 1.31], [302, 2.33], [318, 0.82], [338, 0.39], [348, 0.72], [355, 2.39], [365, 1.82], [396, 2.17], [446, 1.17], [468, 1.79], [507, 1.36], [514, 0.95], [569, 0.84], [678, 1.02], [683, 0.83], [785, 0.7], [813, 0.86], [874, 0.62]], "bulk_modulus_GPa": 149, "percent_change_of_axes_for_1_percent_of_volume": {"a": 0.37, "b": 0.38, "c": 0.26}}, "measured": ["The measured highest Raman-active phonon that isn't an LO mode is 917 cm⁻¹, by Raman scattering, on a single crystal (Krutyak et al., 2020).", "A measured frequency includes anharmonicity, which a harmonic one leaves out, and a mode that the measurement doesn't see can lie higher.", "Measured: bulk modulus 160 GPa (wolframite, powder, high-pressure x-ray diffraction)."], "structure": {"cell": {"a": 4.685, "b": 5.687, "c": 4.923, "beta": 90.5}, "sites": [["Mg", "2e", 0, 0.1712, 0.25], ["W", "2f", 0.5, 0.6827, 0.25], ["O", "4g", 0.243, 0.1229, 0.5995], ["O", "4g", 0.284, 0.3925, 0.0634]], "relaxed_in": "r²SCAN", "starting_structure": "a measured one from the Crystallography Open Database"}, "ground_state": {"method": "r²SCAN", "program": "dft", "energy_above_hull_meV_per_atom": 0, "magnetic_order": "none"}, "notes_on_the_results": {"notes": ["This crystal's measured slopes, matched by symmetry and frequency, are from Ruiz-Fuertes et al. (arXiv:1107.0160). A measured slope is often that of a straight line over several GPa, which can differ much from the slope at zero pressure, and from one experiment to another.", "A separate calculation of its harmonic spectrum, by frozen waves, found no imaginary mode at its own wavevectors.", "The remaining notes are on the crystal's structure and ground state.", "Only estimates put some other structures of this formula higher, so one may still be lower. They rest partly on a stored DFT result in the DFT code's r²SCAN, and partly on a structure that a learned potential relaxed, and DFT didn't."]}, "run_times": {"this_property": ["r²SCAN relaxation in a fixed cell, 7 runs (12 atoms, 300 k-points): from 16 s (2 steps) to 86 s (7 steps) on 16 vCPUs, summing to 4.7 min.", "r²SCAN DFPT Γ-point phonons with their ground state, 3 runs (12 atoms, 72 k-points): 59 s to 2.0 min each on 16 vCPUs (AMD EPYC), summing to 4.7 min.", "Together these used 2.5 vCPU-hours."]}}